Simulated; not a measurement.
{"title": "HF breaking the last Ge–Si back bond of (*Si)GeHF₂, on Si(111), with one H on each top Si atom", "sort": "cleavage of the last back bond", "process": "chemical etching, by neutral molecules or atoms in a vacuum, with no ions, light or solvent", "equation": "(*Si)GeHF₂ + HF(g) → *SiH + GeHF₃(g)", "notation": "A star marks an atom that is bound to the rest of the solid, a dot a dangling bond, and (g) one molecule or atom in the gas.", "surface": "Si(111), with one H on each top Si atom. In place of one H, a further Ge atom with H, F and F was bound to the surface.", "molecules": ["HF, hydrogen fluoride"], "series": [{"series": "A molecule breaks one of a surface atom's bonds (the proton's relay: none; the surface: Si(111), with one H on each top Si atom; the site: 1; the bond: to *Si (a back bond); the atom's end groups: HF₂; the atom's bonds to the solid: 1; the added atom: Ge)", "what_changes": "the etchant", "here": "HF"}, {"series": "A molecule breaks one of a surface atom's bonds (the etchant: HF; the surface: Si(111), with one H on each top Si atom; the site: 1; the bond: to *Si (a back bond); the atom's end groups: HF₂; the atom's bonds to the solid: 1; the added atom: Ge)", "what_changes": "the proton's relay", "here": "none"}, {"series": "A molecule breaks one of a surface atom's bonds (the etchant: HF; the proton's relay: none; the surface: Si(111), with one H on each top Si atom; the site: 1; the bond: to *Si (a back bond); the atom's bonds to the solid: 1; the added atom: Ge)", "what_changes": "the atom's end groups", "here": "HF₂"}, {"series": "A molecule breaks one of a surface atom's bonds (the etchant: HX; the proton's relay: none; the surface: Si(111), with one H on each top Si atom; the site: 1; the bond: to *Si (a back bond); the atom's end groups: HX₂; the atom's bonds to the solid: 1; the added atom: Ge)", "what_changes": "the halogen X", "here": "F"}], "method": {"slab": "The slab was cut from the bulk crystal, with 3 bilayers and an H-capped back. The lowest bilayer and its H are held. For this record DFT relaxed all but the 27 held atoms of the slab's 75 (GeSi₅₄H₁₈F₂), in a periodic cell of 11.53 by 11.53 Å at 120° (1.15 nm²) that is 27.5 Å high. The cell's sides and the held atoms' places were set beforehand, with our DFT code, another plane-wave PAW code.", "dft": "Plane-wave PAW DFT in VASP 6.6.1, with a cutoff of 500 eV, a 2×2 mesh of k-points shifted from Γ by 0.5 and 0.5 of a step, Gaussian smearing of 0.01 eV and a dipole correction. Each gas is one molecule in a box, at the same cutoff. The PAW datasets are VASP's F_GW_new, Ge_d, H_GW and Si, whose projectors are applied in real space on slabs. Structures were converged on r²SCAN+rVV10's own forces, to 0.03 eV/Å unless a doubt says otherwise, by our optimiser, in which a learned potential only chooses the next point. Each energy is then a single point from a fresh start, with its total moment held at a whole number. Where a closed shell on a slab had orbitals that polarise easily, or a narrow gap, a start with opposed moments was tried too, and a triplet if that won, if the gap was narrow or, in r²SCAN+rVV10, if one atom had filled and empty levels close together. A molecule with a small gap was tried at other total moments. Other methods began from r²SCAN+rVV10's moments, and on a slab kept an open shell's total. The lowest state is given, and that search can miss a lower one. The values in HSE06-D3(BJ), rev-vdW-DF2 and RPBE are such single points on r²SCAN+rVV10's structures, and not those methods' own minima or saddles. RPBE has no dispersion term, so can put a state that dispersion binds, as it does a large adsorbed molecule, far too high. Short launches in RPBE start each run, seed its spins, and print the charges of r²SCAN+rVV10's orbitals, which they then hold still. Their energies and forces, of which VASP can warn, aren't used. HSE06's exact exchange is on VASP's coarser grid (PRECFOCK = Fast), which by an estimate puts about 1% of such cases off by 0.02 to 0.05 eV, or over 10% of a small value.", "search": "Paths were searched with the potential PET-MAD (PET-MAD-S 1.6, learned from r²SCAN without spin), with D3(BJ) added. From 1 choice of reacting atoms it relaxed 102 poses with the bonds half made, tried to climb from 8 of them to saddles, and drove the bonds from 10 other starts, and found 16 paths, repeats included. 3 of the lowest paths were then tried in DFT. The record gives one that runs downhill from the gas if there is one, and otherwise the lowest, preferring those without side reactions. Each saddle has a negative curvature in DFT, and was followed down on both sides. A lower path, or another reaction altogether, may exist. Any barrier between the gas and the path's start wasn't searched for in DFT. Beside those counts, a second search from 28 new starts, with another learned potential, offered DFT two further paths. The lowest product was also sought by a second search, from new starts.", "clusters": "A value “on a cluster” is the slab's in HSE06-D3(BJ), plus the named method's less HSE06-D3(BJ)'s on H11F3GeSi4, which is cut from each structure around the reacting atoms, with H on its 9 cut bonds. A gas is its own cluster. Those runs are PySCF's, all-electron and scalar-relativistic (X2C), with density fitting and no counterpoise correction. The functionals are in x2c-TZVPPall with added diffuse functions, and the VV10 and rVV10 terms are evaluated on densities that were converged without them. CCSD(T) is on restricted Hartree–Fock orbitals in x2c-TZVPPall, with a frozen core, and without the empty natural orbitals that MP2 and HSE06 hardly fill. MP2 adds those orbitals and the step to x2c-QZVPPall with diffuse functions, without extrapolating. Whatever the cluster leaves out, such as most of a molecule's binding by dispersion, stays the hybrid's. As a test of the cut, the change from r²SCAN+rVV10 to HSE06-D3(BJ) in the barrier differs by 0.01 eV between cluster and slab, or 1% of that value. In six steps of deposition, ωB97M-V's values on a cluster lay a mean 0.07 eV (6%) from its values on the whole slab in our DFT code, mostly binding more, and 0.19 eV (25%) for one adsorption.", "zero_point_terms": "They are harmonic, from the vibrations of 10 atoms at and around the reacting bonds, with all the others held. DFT's are from central differences of 0.03 Å, which soften the turning of an X–H, so that a free H₂'s or HF's reads up to about 200i cm⁻¹. "}, "known_errors": ["Where 17 saddles from the same search were set against experiments, mostly for small molecules on silicon and metals, r²SCAN+rVV10's energy from the gas was off by 0.38 eV on average (70% of their mean size), and too low in 16. Against seven measured activation energies of eliminations from silanes, halodisilanes and germanes in the gas, r²SCAN+rVV10 with zero-point terms was off by 0.18 eV on average (8%), and missed our mark on the changes between like reactions (0.28 eV off, or about 100% of their mean size). On those molecules ωB97M-V (7%) and CCSD(T) (5%) met our marks. The highest step of one atom's removal didn't predict the measured activation energies of eight whole etches of Si and SiO₂, and missed our mark. Three of those, all by halogens or their atoms, had a stage for which no path to a stable product was found, and the other five were off by 0.8 eV on average (about 80%). These checks, and any counts of repeated searches, are from calculations in our DFT code, another code. The quickest 26 of 28 steps that were searched afresh in both codes had the same sort of outcome, though in one a search found only a part of the path. Their r²SCAN+rVV10 barriers and other energies differed by a mean 0.018 eV (under 2%), and by at most 0.05 eV but for two reaction energies (0.13 and 0.28 eV), whose searches probably found different products. The other 2 weren't compared.", "In a random 44 steps with a whole barrier, a harder search from another seed moved that by a mean 0.04 eV (3%), and lowered no highest saddle by over 0.05 eV, but in two it found only a barrier 0.3 or 0.5 eV (5 or 48%) higher. Of eight with a partial or stray path, it lowered one by 1.05 eV (75% of those barriers' mean). Of 11 with no barrier, it gave a saddle in one. ", "Energies are electronic ones, extrapolated to no smearing, with no zero-point, thermal or entropy terms and no spin–orbit coupling. They hold for this slab and coverage, and the slab's size wasn't varied for this case."], "reacting_bonds": {"mechanism_searched": "The reacting Ge atom gains F, and the Si atom from which it parts gains H.", "site_and_mechanism": "directly", "bonds_to_form": ["Ge72–F76", "Si46–H77"], "bonds_to_break": ["F76–H77", "Ge72–Si46"]}, "outcome": "One saddle was found on the path.", "values": [{"quantity": "barrier", "definition": "The energy of the saddle less that of the adsorbed complex. The path itself starts 0.15 eV above the latter, and no barrier between those two was calculated.", "eV": {"r²SCAN+rVV10": 1.81, "CCSD(T) on a cluster": 2.24, "HSE06-D3(BJ)": 2.05, "rev-vdW-DF2": 1.79, "RPBE": 2.01, "ωB97M-V on a cluster": 2.11}, "agreement": "The slab's 3 methods with dispersion span 0.26 eV, or 14% of r²SCAN+rVV10's value.", "zero_point_term_to_add_eV": {"r²SCAN+rVV10": -0.14}}, {"quantity": "saddle's energy from the gas", "definition": "The energy of the saddle less that of the reactants apart. It's negative where the saddle lies below the gas's level.", "eV": {"r²SCAN+rVV10": 1.43, "CCSD(T) on a cluster": 1.94, "HSE06-D3(BJ)": 1.72, "rev-vdW-DF2": 1.45, "RPBE": 1.85, "ωB97M-V on a cluster": 1.78}, "agreement": "The slab's 3 methods with dispersion agree on the sign, and span 0.29 eV, or 20% of r²SCAN+rVV10's value. RPBE, without dispersion, has the same sign as r²SCAN+rVV10.", "zero_point_term_to_add_eV": {"r²SCAN+rVV10": -0.07}}, {"quantity": "reverse barrier", "definition": "The energy of the saddle less that of the path's end.", "eV": {"r²SCAN+rVV10": 1.69, "CCSD(T) on a cluster": 2.18, "HSE06-D3(BJ)": 1.8, "rev-vdW-DF2": 1.59, "RPBE": 1.97, "ωB97M-V on a cluster": 2.02}, "agreement": "The slab's 3 methods with dispersion span 0.21 eV, or 12% of r²SCAN+rVV10's value.", "zero_point_term_to_add_eV": {"r²SCAN+rVV10": -0.09}}, {"quantity": "adsorption energy", "definition": "The energy of the adsorbed complex less that of the reactants apart. It's negative where the gas binds, before it reacts. Only places near the reacting sites were searched.", "eV": {"r²SCAN+rVV10": -0.37, "CCSD(T) on a cluster": -0.3, "HSE06-D3(BJ)": -0.33, "rev-vdW-DF2": -0.34, "RPBE": -0.15, "ωB97M-V on a cluster": -0.33}, "agreement": "The slab's 3 methods with dispersion agree on the sign, and span 0.04 eV, or 11% of r²SCAN+rVV10's value. RPBE, without dispersion, has the same sign as r²SCAN+rVV10.", "zero_point_term_to_add_eV": {"r²SCAN+rVV10": 0.07}}, {"quantity": "reaction energy", "definition": "The energy of the products apart less that of the reactants apart. It's negative where the step releases energy. The surface after was relaxed from this path's end, and may not be in its lowest form.", "eV": {"r²SCAN+rVV10": -0.07, "CCSD(T) on a cluster": -0.06, "HSE06-D3(BJ)": 0.12, "rev-vdW-DF2": 0.02, "RPBE": -0.28, "ωB97M-V on a cluster": -0.05}, "agreement": "The slab's 3 methods with dispersion disagree on the sign, and span 0.19 eV. RPBE, without dispersion, has the same sign as r²SCAN+rVV10.", "zero_point_term_to_add_eV": {"r²SCAN+rVV10": 0.01}}, {"quantity": "reaction energy before anything leaves", "definition": "The energy of the path's end less that of the reactants apart.", "eV": {"r²SCAN+rVV10": -0.25, "CCSD(T) on a cluster": -0.24, "HSE06-D3(BJ)": -0.08, "rev-vdW-DF2": -0.14, "RPBE": -0.12, "ωB97M-V on a cluster": -0.23}, "agreement": "The slab's 3 methods with dispersion agree on the sign, and span 0.17 eV, or 68% of r²SCAN+rVV10's value. RPBE, without dispersion, has the same sign as r²SCAN+rVV10.", "zero_point_term_to_add_eV": {"r²SCAN+rVV10": 0.02}}, {"quantity": "desorption energy of what leaves", "definition": "The energy of the products apart less that of the path's end. It includes the surface's relaxation afterwards, and no barrier to it was searched for.", "eV": {"r²SCAN+rVV10": 0.18, "CCSD(T) on a cluster": 0.18, "HSE06-D3(BJ)": 0.2, "rev-vdW-DF2": 0.16, "RPBE": -0.16, "ωB97M-V on a cluster": 0.18}, "agreement": "The slab's 3 methods with dispersion agree on the sign, and span 0.04 eV, or 22% of r²SCAN+rVV10's value. RPBE, without dispersion, has the opposite sign to r²SCAN+rVV10.", "zero_point_term_to_add_eV": {"r²SCAN+rVV10": -0.02}}], "rate_constants": {"about": "log₁₀ of rates in s⁻¹ over one saddle at one site, by harmonic transition-state theory. Each takes its method's energies, and r²SCAN+rVV10's quantum vibrations of the atoms that the zero-point terms cover, with those under 50 cm⁻¹ raised to that. The spread is that of the methods with dispersion. It isn't the whole error, since tunnelling, other paths, anharmonic motion and the other atoms' entropy are left out. None is given where a barrier is too low for the theory, or from a molecule that the method binds by under 3kT. They haven't been checked against measurements, and aren't rates of growth or etching.", "tables": [{"of": "From the gas over the saddle. It's for a free site and an ideal gas at 1 Torr, and holds while adsorbed molecules mostly desorb again. None is given where they would mostly fill the site.", "rates": [{"celsius": 25, "log10_per_second": {"r²SCAN+rVV10": -20.4, "CCSD(T) on a cluster": -28.9, "HSE06-D3(BJ)": -25.2, "rev-vdW-DF2": -20.6, "RPBE": -27.5, "ωB97M-V on a cluster": -26.3}, "spread_in_decades": 8.5}, {"celsius": 250, "log10_per_second": {"r²SCAN+rVV10": -10.6, "CCSD(T) on a cluster": -15.4, "HSE06-D3(BJ)": -13.3, "rev-vdW-DF2": -10.7, "RPBE": -14.6, "ωB97M-V on a cluster": -14.0}, "spread_in_decades": 4.8}, {"celsius": 600, "log10_per_second": {"r²SCAN+rVV10": -5.3, "CCSD(T) on a cluster": -8.2, "HSE06-D3(BJ)": -6.9, "rev-vdW-DF2": -5.3, "RPBE": -7.7, "ωB97M-V on a cluster": -7.3}, "spread_in_decades": 2.9}]}, {"of": "From the adsorbed complex over the saddle. The molecule can desorb instead, so this doesn't rank gases by how readily they react.", "rates": [{"celsius": 25, "log10_per_second": {"r²SCAN+rVV10": -16.5, "CCSD(T) on a cluster": -23.8, "HSE06-D3(BJ)": -20.6, "rev-vdW-DF2": -16.2, "RPBE": -19.9, "ωB97M-V on a cluster": -21.6}, "spread_in_decades": 7.6}, {"celsius": 250, "log10_per_second": {"r²SCAN+rVV10": -4.4, "CCSD(T) on a cluster": -8.5, "HSE06-D3(BJ)": -6.7, "rev-vdW-DF2": -4.2, "RPBE": null, "ωB97M-V on a cluster": -7.3}, "spread_in_decades": 4.3}, {"celsius": 600, "log10_per_second": {"r²SCAN+rVV10": 2.1, "CCSD(T) on a cluster": -0.4, "HSE06-D3(BJ)": 0.7, "rev-vdW-DF2": 2.2, "RPBE": null, "ωB97M-V on a cluster": 0.3}, "spread_in_decades": 2.6}]}, {"of": "Backwards from the path's end over the saddle. The molecule can desorb instead, so this doesn't rank gases by how readily they react.", "rates": [{"celsius": 25, "log10_per_second": {"r²SCAN+rVV10": -15.1, "CCSD(T) on a cluster": -23.4, "HSE06-D3(BJ)": -17.0, "rev-vdW-DF2": -13.4, "RPBE": null, "ωB97M-V on a cluster": -20.7}, "spread_in_decades": 10.0}, {"celsius": 250, "log10_per_second": {"r²SCAN+rVV10": -3.4, "CCSD(T) on a cluster": -8.2, "HSE06-D3(BJ)": -4.5, "rev-vdW-DF2": -2.5, "RPBE": null, "ωB97M-V on a cluster": -6.6}, "spread_in_decades": 5.7}]}]}, "notes": ["A separate search over sites and conformers found no product of this equation alone that lies more than 0.05 eV below this path's."], "states": {"about": "All of these are r²SCAN+rVV10's, unless a key names another method. An atom's number is its place in the cell, and a bonded neighbour is any atom within about 1.3 times the sum of the covalent radii, which at a saddle can be a mere contact. Energies count from the surface before the step, with any arriving gas far away. An imaginary wavenumber is from DFT's curvature along a direction that the optimiser's model gave, so its size is roughly a lower limit. Stiff vibrations are the harmonic ones above 1300 cm⁻¹, of the atoms around the reacting bonds alone. A slab's gap and edges are those of the whole thin slab at its k-points, surface states and underside included, so they aren't the material's own. Those points omit Γ, so they can overstate even the slab's gap, and serve only to compare states. Where a molecule has no bound empty level, its LUMO is a state of its box. The dipole is the whole cell's, and is positive where its positive end is on top. Bader's charges are left out where their basins were doubtful, and on a slab with covalent bonds between like atoms, where their signs can mislead. Hirshfeld's are on another scale, and are usually several times smaller. ", "in_order": [{"state": "the surface before the step", "is": "a minimum", "lengths_Å": {"Ge72–Si46": 2.37}, "stiff_vibrations_per_cm": [2116], "bonded_neighbours_Å": {"Si46": "Si45 2.34, Si37 2.34, Si43 2.35, Ge72 2.37", "Ge72": "H73 1.53, F75 1.75, F74 1.75, Si46 2.37"}, "hirshfeld_charges_e": {"Si46": 0.01, "Ge72": 0.43}, "gap_eV": {"r²SCAN+rVV10": 1.43, "HSE06-D3(BJ)": 1.85}, "band_edges_from_the_vacuum_eV": {"r²SCAN+rVV10": {"highest_filled": -5.51, "lowest_empty": -4.08}, "HSE06-D3(BJ)": {"highest_filled": -5.75, "lowest_empty": -3.9}}, "dipole_e_Å": -0.28}, {"state": "the arriving gas", "is": "a molecule of HF", "lengths_Å": {"F76–H77": 0.92}, "stiff_vibrations_per_cm": [4055], "bonded_neighbours_Å": {"F76": "H77 0.92", "H77": "F76 0.92"}, "hirshfeld_charges_e": {"F76": -0.22, "H77": 0.22}, "homo_lumo_gap_eV": {"r²SCAN+rVV10": 9.72, "HSE06-D3(BJ)": 10.73}}, {"state": "the adsorbed complex", "is": "a minimum off the path, the lowest that was found with the gas whole, which may lie at another site", "energy_eV": -0.37, "lengths_Å": {"F76–H77": 0.94, "H77–F74": 1.67, "H77–Ge72": 2.83}, "stiff_vibrations_per_cm": [2127, 3664], "bonded_neighbours_Å": {"Ge72": "H73 1.53, F75 1.74, F74 1.78, Si46 2.38", "F74": "Ge72 1.78", "F76": "H77 0.94", "H77": "F76 0.94"}, "hirshfeld_charges_e": {"Ge72": 0.43, "F74": -0.19, "F76": -0.22, "H77": 0.13}, "gap_eV": {"r²SCAN+rVV10": 1.43, "HSE06-D3(BJ)": 1.85}, "dipole_e_Å": -0.41}, {"state": "the path's start", "is": "a minimum", "energy_eV": -0.23, "lengths_Å": {"Ge72–F76": 2.78, "Si46–H77": 3.81, "F76–H77": 0.94, "Ge72–Si46": 2.39}}, {"state": "the saddle", "is": "a saddle", "energy_eV": 1.43, "lengths_Å": {"Ge72–F76": 1.99, "Si46–H77": 1.74, "F76–H77": 1.33, "Ge72–Si46": 2.7}, "angles_deg": {"H77–F76–Ge72": 62, "Si46–Ge72–F76": 80, "F76–H77–Si46": 175, "Ge72–Si46–H77": 42}, "imaginary_wavenumber_per_cm": 968, "stiff_vibrations_per_cm": [2195], "bonded_neighbours_Å": {"Si46": "H77 1.74, Si45 2.35, Si43 2.35, Si37 2.36, Ge72 2.70", "Ge72": "H73 1.51, H77 1.81, F74 1.72, F75 1.78, F76 1.99, Si46 2.70", "F76": "Ge72 1.99", "H77": "Si46 1.74, Ge72 1.81"}, "hirshfeld_charges_e": {"Si46": 0.03, "Ge72": 0.51, "F76": -0.21, "H77": 0.02}, "gap_eV": {"r²SCAN+rVV10": 1.44, "HSE06-D3(BJ)": 1.86}, "dipole_e_Å": -0.24}, {"state": "the path's end", "is": "a minimum", "energy_eV": -0.25, "lengths_Å": {"Ge72–F76": 1.71, "Si46–H77": 1.49, "F76–H77": 3.12, "Ge72–Si46": 4.41}, "stiff_vibrations_per_cm": [2154, 2243], "bonded_neighbours_Å": {"Si46": "H77 1.49, Si37 2.34, Si45 2.35, Si43 2.35", "Ge72": "H73 1.51, F75 1.71, F74 1.71, F76 1.71", "F76": "Ge72 1.71", "H77": "Si46 1.49"}, "hirshfeld_charges_e": {"Si46": 0.06, "Ge72": 0.67, "F76": -0.22, "H77": -0.07}, "gap_eV": {"r²SCAN+rVV10": 1.43, "HSE06-D3(BJ)": 1.85}, "dipole_e_Å": 0.36}, {"state": "the surface after the step", "is": "a minimum", "lengths_Å": {"Si46–H77": 1.5}, "stiff_vibrations_per_cm": [2145], "bonded_neighbours_Å": {"Si46": "H77 1.50, Si37 2.35, Si45 2.35, Si43 2.35", "H77": "Si46 1.50"}, "hirshfeld_charges_e": {"Si46": 0.06, "H77": -0.07}, "gap_eV": {"r²SCAN+rVV10": 1.43, "HSE06-D3(BJ)": 1.85}, "band_edges_from_the_vacuum_eV": {"r²SCAN+rVV10": {"highest_filled": -5.05, "lowest_empty": -3.62}, "HSE06-D3(BJ)": {"highest_filled": -5.27, "lowest_empty": -3.42}}, "dipole_e_Å": 0.0}, {"state": "the leaving gas", "is": "a molecule of GeHF₃", "lengths_Å": {"Ge72–F76": 1.71}, "stiff_vibrations_per_cm": [2243], "bonded_neighbours_Å": {"Ge72": "H73 1.51, F74 1.71, F75 1.71, F76 1.71", "F76": "Ge72 1.71"}, "hirshfeld_charges_e": {"Ge72": 0.67, "F76": -0.23}, "homo_lumo_gap_eV": {"r²SCAN+rVV10": 8.55, "HSE06-D3(BJ)": 9.74}}]}, "structures": {"about": "Positions in Å of the reacting groups and the atoms that hold them, with the vacuum along +z. The minima and saddles are r²SCAN+rVV10's. The slab is periodic in its plane, so two bonded atoms may be printed a cell apart.", "the path's start": "Si37 5.79 5.55 13.79; Si43 1.92 5.55 13.78; Si45 3.84 2.20 13.76; Si46 3.86 4.43 14.50; Ge72 3.59 4.29 16.87; H73 4.48 3.64 17.91; F74 3.10 5.86 17.46; F75 2.08 3.41 16.99; F76 5.93 5.73 17.31; H77 5.80 6.59 16.97", "the saddle": "Si37 5.79 5.56 13.74; Si43 1.89 5.57 13.80; Si45 3.84 2.18 13.79; Si46 3.84 4.43 14.45; Ge72 3.44 4.27 17.11; H73 3.98 3.30 18.13; F74 2.56 5.63 17.69; F75 2.02 3.35 16.53; F76 5.12 5.32 17.09; H77 4.63 4.92 15.91", "the path's end": "Si37 5.77 5.55 13.76; Si43 1.93 5.55 13.79; Si45 3.84 2.22 13.77; Si46 3.85 4.44 14.53; Ge72 2.08 4.37 18.57; H73 1.07 4.31 19.68; F74 1.98 5.82 17.67; F75 1.92 3.08 17.46; F76 3.69 4.29 19.14; H77 3.90 4.44 16.02"}, "run_times": ["relaxations with the learned potential PET-MAD and D3(BJ) (75 atoms): 60 s on 8 vCPUs (AMD EPYC).", "search for the step's paths with the learned potential PET-MAD and D3(BJ) (77 atoms): 1,421 s on 16 vCPUs (AMD EPYC).", "starts for a second search with the learned potential PET-MAD and D3(BJ) (77 atoms): 216 s on 8 vCPUs (AMD EPYC).", "searches for saddles and their ends with a learned potential, and not DFT (77 atoms): 65 s on one shared H100.", "single points on a second search's paths with the learned potential PET-MAD and D3(BJ) (77 atoms): 83 s on 4 vCPUs (AMD EPYC).", "search for the lowest product with the learned potential PET-MAD and D3(BJ) (77 atoms): 84 s on 16 vCPUs (AMD EPYC).", "first guesses at the step's saddles with the learned potential PET-MAD and D3(BJ) (77 atoms): 242 s on 16 vCPUs (AMD EPYC).", "relaxations with a learned potential, and not DFT (72 atoms): 13 s on one shared H100.", "checks of the proposed structures with the learned potential PET-MAD and D3(BJ) (77 atoms): 25 s on 8 vCPUs (AMD EPYC).", "single points of a molecule or a capped cluster in HSE06-D3(BJ), ωB97M-V, r²SCAN+rVV10, in a triple-zeta basis, in PySCF, 7 runs (2 to 19 atoms): 10 to 188 s each on 8 vCPUs (AMD EPYC, Intel Xeon).", "CCSD(T) of a molecule or a capped cluster in a triple-zeta basis, with MP2 in a quadruple-zeta one, in PySCF, 4 runs (17 to 19 atoms): 498 to 1,250 s each on 16 vCPUs (AMD EPYC, Intel Xeon).", "CCSD(T) of a molecule or a capped cluster in a triple-zeta basis, with MP2 in a quadruple-zeta one, in PySCF, 3 runs (2 to 14 atoms): 10 to 52 s each on 8 vCPUs (AMD EPYC)."]}